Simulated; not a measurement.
{"formula": "SrSnS2", "space_group": "Cm", "property": "Pockels effect", "method": {"name": "r²SCAN perturbation theory for χ⁽²⁾, the Raman tensors and the Born charges, and r²SCAN+rVV10 finite displacements for the vibrations at Γ, in a clamped cell at 0 K and at low optical frequency", "program": "The DFT code, with our own scripts for combining those by Veithen, Gonze and Ghosez's formula", "known_error": "The error of these figures isn't known, since our tests against measurement counted no such run."}, "notes": ["Where a cation has a lone pair, as Pb, Bi and Sn can, r²SCAN can greatly overstate the polar distortion, as it did in PbTiO₃ and Sn₂P₂S₆.", "The values leave out spin–orbit coupling."], "caution": "Some of these results are doubtful; see the notes after them.", "values": {"largest_r_pm_per_V": null, "largest_n3r_pm_per_V": null, "largest_n3r_over_the_permittivity_along_the_field_pm_per_V": null}, "structure": {"cell": {"a": 5.958, "b": 5.909, "c": 5.965, "beta": 95.07}, "sites": [["Sr", "2a", 0, 0, 0], ["Sn", "2a", 0.517, 0, 0.4958], ["S", "2a", 0.0749, 0, 0.5029], ["S", "2a", 0.5035, 0, 0.06]], "relaxed_in": "r²SCAN+rVV10", "starting_structure": "a calculated one from the Alexandria database"}, "ground_state": {"method": "r²SCAN+rVV10", "program": "dft", "energy_above_hull_meV_per_atom": 30, "magnetic_order": "none"}, "notes_on_the_results": {"notes": ["This run failed a check, so its figures are only in these notes, as calculated, and aren't given as values. In r²SCAN+rVV10 the least direct gap is only 0.62 eV, under our limit of 0.7 eV, below which a response of third order depends strongly on the gap, and may not be converged.", "No r is given. A vibration at Γ is imaginary, at 44i cm⁻¹, so in r²SCAN+rVV10 the crystal would distort, unless zero-point motion or heat holds it. The ions' response is given only at a minimum. That vibration's kinetic energy is 75% S and 25% Sn. Moving the atoms along the vibration at 44i cm⁻¹ would lower the space group to P1.", "The electrons' response keeps r²SCAN's own gap, which is about 0.7 eV on its k-mesh, though a mesh can miss the band edges. Their part of r doesn't rest on the vibrations, and in its own best directions reaches 11.1 pm/V. Their refractive index at low frequency is 2.840 for light polarised at θ = 11° from z and φ = 0° from x; 3.038 at θ = 79° from z and φ = 180° from x; 3.502 along b (x lies along a, and z is normal to a and b).", "The remaining notes are on the crystal's structure and ground state.", "The crystal lies 30 meV per atom above another structure of this formula, one built by analogy with a form of BaSnS₂, in space group P2_1/c.", "At its size, the gap in r²SCAN+rVV10 is typically 20 to 40% too narrow, by our tests, and can be under half the real one."]}, "run_times": {"this_property": ["r²SCAN DFPT Raman tensors and χ⁽²⁾ with their ground state (4 atoms, 144 k-points, 700-point k-mesh for the density and further k-points of its own for the field's response): 16 min on 16 vCPUs (Intel Xeon).", "r²SCAN+rVV10 finite-difference Γ-point phonons with their ground state (4 atoms, 405 k-points): 60 s on 16 vCPUs (Intel Xeon).", "r²SCAN DFPT permittivity and Born charges with their ground state (4 atoms, 405 k-points, further k-points of its own for the field's response): 19 s on 16 vCPUs (AMD EPYC).", "Together these used 4.6 vCPU-hours."]}}